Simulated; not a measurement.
{"formula": "Li2NpF8", "space_group": "I4/mmm", "property": "magnetic ground state among collinear orders", "method": {"name": "r²SCAN+U (U = 1 eV on Np)", "program": "dft", "known_error": "Our tests don't give its error for the magnetic order of a compound of Np or Pu, and it can choose the wrong order, or give one to a crystal that really has none."}, "notes": ["The moments are spins alone, and a site's is that within a sphere whose radius is about 0.4 of its atom's shortest bond.", "The values with spin–orbit coupling rest on a further run, with no atom moved and the spins started along c. All the others leave it out. A small change in an actinide's spin doesn't show that the coupling matters little.", "The moments on neptunium are the spins alone, without the orbital moment, which opposes the spin and is usually as large or larger. The real moments on neptunium, and their order, may be quite different, or they may vanish.", "With spin–orbit coupling a gap in r²SCAN+U is usually too narrow, so it needn't be nearer the real one than the gap without."], "caution": "Some of these results are doubtful; see the notes after them.", "structure": {"cell": {"a": 5.168, "c": 10.029}, "sites": [["Li", "4d", 0, 0.5, 0.25], ["Np", "2a", 0, 0, 0], ["F", "16m", 0.2338, 0.2338, 0.1233]], "relaxed_in": "r²SCAN+U (U = 1 eV on Np)", "starting_structure": "a guess, made by putting other elements into a structure that a learned potential had relaxed, and scaling its cell"}, "values": {"magnetic_order": "ferromagnetic", "kind_of_order_is_decided_in_this_method": false, "net_moment_μB_per_formula_unit": 1.0, "magnetisation_T": 0.087, "site_moments_μB": {"Np": 0.95}, "with_spin_orbit": {"sizes_of_spin_moments_μB": {"Np": 0.86}, "net_spin_moment_μB_per_formula_unit": 0.91}, "without_it_on_the_same_k_points": {"sizes_of_spin_moments_μB": {"Np": 0.95}, "net_spin_moment_μB_per_formula_unit": 1.0}, "list_of_orders": [{"order": "spins opposed in none of the Np–Np pairs at 5.17 Å and all at 6.20 Å", "energy_meV_per_magnetic_atom": -0.3}, {"order": "spins opposed in all of the Np–Np pairs at 5.17 Å and half at 6.20 Å", "energy_meV_per_magnetic_atom": -0.2}, {"order": "spins opposed in half of the Np–Np pairs at 5.17 Å and half at 6.20 Å", "energy_meV_per_magnetic_atom": -0.1}, {"order": "parallel spins", "energy_meV_per_magnetic_atom": 0}]}, "ground_state": {"method": "r²SCAN+U", "program": "dft", "energy_above_hull_meV_per_atom": 145}, "notes_on_the_results": {"notes": ["By their coarse meshes of k-points, the list's energies can be several meV off.", "The lowest orders that were compared lie within 1 meV per magnetic atom of each other, so in this method the crystal would order only below about 10 K, if at all, unless other pairs of spins couple more strongly.", "The magnetic order is undecided, since the lowest states are too close to rank with confidence. One of them has opposed spins and no net moment, and the values are for another.", "No state is clearly lower than this one, of those found from eight collinear starts. The list's distances and energies, per Np, are from rougher runs with fewer k-points, on the structure relaxed from parallel spins. With the full k-points, and relaxed only where that promised a gain, the best other state lies 0.2 meV per Np lower. That is so slight that parallel spins are shown by convention. The gap depends on the order: in r²SCAN+U and on the same k-points, another state, with opposed spins and no net moment, has a gap that is 0.10 eV wider. In the rougher runs, an opposed order at −0.2 meV per Np has a gap in r²SCAN+U that is 0.18 eV wider than parallel spins'. The list leaves out the state without moments, which lies at +850.", "The electrons with a U may settle in several states, and this is the lowest that a search found in this cell."]}}